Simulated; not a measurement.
{"formula": "HfI3", "space_group": "P6_3/mcm", "property": "electron–phonon coupling and superconductivity", "method": {"name": "Harmonic phonons and their coupling to the electrons by linear response in PBEsol, with spin–orbit coupling, and then the isotropic Eliashberg equations, with an assumed μ* of 0.13, the conventional value (arXiv:cond-mat/9604124), which we take at the phonons' root mean square energy", "program": "dft", "known_error": "In our tests on 11 heavy superconductors it gave 0.4 to 3.4 times the measured transition temperatures, and typically 0.8 times, but no crystal in those tests has separate chains or molecules."}, "notes": ["The mesh of phonons stands for a supercell 13 Å wide. The electrons' smearing of 0.4 eV, with which the phonons were calculated, can hide a weak charge-density wave. For the sums over the Fermi surface, the phonons and their coupling were interpolated onto a much denser mesh.", "A transition temperature of zero means that none was found down to 0.1 K.", "Our own script gets the gap at 0 K, which is Δ and not 2Δ, from the isotropic transition by Mitrović's fit, the coherence length from that gap, and the penetration depth from λ and the plasma energy, as means over directions for a crystal without defects.", "It's in PBEsol since we don't run r²SCAN's linear response with spin–orbit coupling."], "caution": "Some of these results are doubtful; see the notes after them.", "structure": {"cell": {"a": 7.306, "c": 6.419}, "sites": [["Hf", "2b", 0, 0, 0], ["I", "6g", 0.328, 0, 0.25]], "relaxed_in": "r²SCAN+rVV10", "starting_structure": "a calculated one from the Materials Project"}, "values": {"electron_phonon_coupling_lambda": 0.44, "lambda_by_the_element_that_moves": {"Hf": 0.09, "I": 0.35}, "three_lowest_branches_share_of_lambda_percent": 17, "most_strongly_coupled_share_of_the_zone_that_gives_half_of_lambda_percent": 42, "superconducting_temperature_K": 0.23, "superconducting_temperature_at_other_mu_star_K": {"0.10": 0.46, "0.16": 0}, "superconducting_temperature_anisotropic_K": 0.37, "superconducting_temperature_by_mcmillans_formula_K": 0.26, "superconducting_temperature_by_allen_and_dynes_formula_K": 0.27, "superconducting_gap_meV": 0.035, "london_penetration_depth_nm": 100, "coherence_length_nm": 1600, "sommerfeld_coefficient_with_phonon_enhancement_mJ_per_K2_per_mol_of_formula_units": 7.2, "states_of_both_spins_at_fermi_level_per_eV_per_atom": 0.53, "plasma_energy_eV": 2.3, "root_mean_square_fermi_speed_1e6_m_per_s": 0.38, "coupling_weighted_logarithmic_mean_phonon_energy_meV": 6.4, "coupling_weighted_root_mean_square_phonon_energy_meV": 8.0, "lambda_times_mean_square_phonon_energy_meV2": 28, "phonon_energy_below_which_half_of_lambda_lies_meV": 6.6, "highest_phonon_energy_meV": 22}, "ground_state": {"method": "r²SCAN+rVV10", "program": "dft", "energy_above_hull_meV_per_atom": 0, "magnetic_order": "none"}, "notes_on_the_results": {"notes": ["A separate calculation in r²SCAN, without spin–orbit coupling, found an imaginary harmonic phonon, of 11.3i meV. So the crystal may distort, or its softest phonons may depend much on the method or the meshes, and these values may be well off.", "The values aren't for the structure given, but for the one to which it relaxes again in PBEsol without dispersion forces or spin–orbit coupling, where its volume is 0.4% smaller.", "The density of states is averaged over much less than 0.1 eV, and a mean over that range differs from it.", "The anisotropic transition temperature is from equations that let the gap vary over the Fermi surface, and follow the density of states away from the Fermi level. At a quarter of that temperature, the middle 90% of the states at the Fermi level have gaps of 0.036 to 0.078 meV, a spread of 88% of their mean. With a transition under 1 K, that spread is unsure, and isn't among the values.", "With an eighth of the points on the mesh for the Fermi surface, λ comes out within 1%, and the transition within 0.1 K. The full mesh's density of states is within 3% of the converged one. The phonons' own mesh wasn't refined.", "PBEsol has no long-range dispersion forces between its chains, so their spacing, the softest phonons and the conduction between them may be off. Metallic chains are also prone to a Peierls distortion, which the smearing can hide, and which may open a gap."]}, "run_times": {"this_property": ["PBEsol single point (8 atoms, 4×4×4 k-mesh): 10 s on 4 vCPUs (Intel Xeon).", "PBEsol relaxation (8 atoms, 150 k-points, 5 steps): 24 s on 4 vCPUs (Intel Xeon).", "PBEsol relaxation (8 atoms, 392 k-points, 5 steps): 8 s on 16 vCPUs (AMD EPYC).", "PBEsol+SOC DFPT electron–phonon coupling with its ground state, Boltzmann resistivity and Eliashberg equations (8 atoms, 6×6×6 k-mesh, 2×2×2 q-mesh, 14×14×14 fine k- and q-mesh): 21 min on 60 vCPUs (Intel Xeon).", "Together these used 21 vCPU-hours."]}}